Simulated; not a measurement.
{"formula": "CrV16O41", "space_group": "Pmm2", "property": "magnetic ground state among collinear orders", "method": {"name": "r²SCAN+U+rVV10 (U = 1 eV on Cr and 1 eV on V)", "program": "dft", "known_error": "On oxides and halides with a U in our tests, it told rightly whether a magnet has a net moment or is an antiferromagnet in 158 of 184, missed measured ordered moments by 0.3 μB on average, and gave an order to 10 of 11 that really have none. Its competing phases and elements may have used any of our builds. Put on one zero, their energies agreed within 0.13 meV per atom in nine of ten, but about one magnetic run in fifty ended in another state."}, "notes": ["The moments are spins alone, and a site's is that within a sphere whose radius is about 0.4 of its atom's shortest bond.", "A label such as V1 counts that element's sites, in the structure's order.", "In our tests on oxides, the gap in r²SCAN with a U missed measured ones by 0.5 eV on average, and was about as often too wide as too narrow."], "caution": "Some of these results are doubtful; see the notes after them.", "values": {"magnetic_order": "ferromagnetic", "kind_of_order_is_decided_in_this_method": false, "net_moment_μB_per_formula_unit": 4.0, "magnetisation_T": 0.066, "site_moments_μB": {"Cr": 1.03, "V1": 0.03, "V4": 0.5, "O1": -0.15, "O8": -0.06, "O12": -0.09}, "list_of_orders": [{"order": "parallel spins", "energy_meV_per_magnetic_atom": 0}, {"order": "spins opposed in none of the Cr–V4 pairs at 2.88 Å, none of the V4–V4 pairs at 3.64 Å, none at 3.78 Å, none of the Cr–V4 pairs at 4.06 Å, none of the V4–V4 pairs at 7.88 Å and all at 10.56 Å", "energy_meV_per_magnetic_atom": 0.0}, {"order": "spins opposed in none of the Cr–V4 pairs at 2.88 Å, none of the V4–V4 pairs at 3.64 Å, none at 3.78 Å, none of the Cr–V4 pairs at 4.06 Å, all of the V4–V4 pairs at 7.88 Å and none at 10.56 Å", "energy_meV_per_magnetic_atom": 0.2}, {"order": "spins opposed in half of the Cr–V4 pairs at 2.88 Å, all of the V4–V4 pairs at 3.64 Å, all at 3.78 Å, half of the Cr–V4 pairs at 4.06 Å, all of the V4–V4 pairs at 7.88 Å and all at 10.56 Å", "energy_meV_per_magnetic_atom": 62}]}, "structure": {"cell": {"a": 11.517, "b": 14.336, "c": 4.299}, "sites": [["Cr", "1a", 0, 0, -0.0038], ["V", "2e", 0.3508, 0, 0.0195], ["V", "2f", 0.3524, 0.5, 0.0152], ["V", "4i", 0.1494, 0.3769, 0.2451], ["V", "4i", 0.1581, 0.1319, 0.2745], ["V", "4i", 0.3519, 0.2522, 0.0266], ["O", "1a", 0, 0, 0.635], ["O", "1c", 0.5, 0, 0.109], ["O", "1d", 0.5, 0.5, 0.1266], ["O", "2e", 0.1588, 0, 0.1365], ["O", "2e", 0.3475, 0, 0.6525], ["O", "2f", 0.1841, 0.5, 0.1327], ["O", "2f", 0.3548, 0.5, 0.6489], ["O", "2g", 0, 0.1212, 0.1496], ["O", "2g", 0, 0.3768, 0.1428], ["O", "2h", 0.5, 0.2465, 0.1397], ["O", "4i", 0.1486, 0.3777, 0.6119], ["O", "4i", 0.1559, 0.1372, 0.6417], ["O", "4i", 0.1842, 0.255, 0.1409], ["O", "4i", 0.3189, 0.1222, 0.1336], ["O", "4i", 0.323, 0.3759, 0.1267], ["O", "4i", 0.3563, 0.2511, 0.6607]], "relaxed_in": "r²SCAN+U+rVV10 (U = 1 eV on Cr and 1 eV on V)", "starting_structure": "a calculated one from the Materials Project"}, "ground_state": {"method": "r²SCAN+U+rVV10", "program": "dft", "energy_above_hull_meV_per_atom": 62}, "notes_on_the_results": {"notes": ["By their coarse meshes of k-points, the list's energies can be several meV off.", "The magnetic order is undecided, since the lowest states are too close to rank with confidence. One of them has opposed spins and no net moment, and the values are for another. The pairs that O bridges at over 140° are V–O–V at 3.64 Å (146°) and 3.78 Å (145°).", "This is the lowest state found from 29 collinear starts. The list's distances and energies, per magnetic atom, are from rougher runs with fewer k-points, on the structure relaxed from parallel spins. With the full k-points, and relaxed only where that promised a gain, the best other state lies within 0.1 meV per magnetic atom of it. The list leaves out further states, from +0.2 up. The atoms that count as magnetic here are all of the Cr and 1/4 of the V.", "The electrons with a U may settle in several states, and this is the lowest that a search found in this cell."]}}